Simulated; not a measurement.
{"formula": "YTi2Ir3", "space_group": "P4/mmm", "property": "relaxed structure and formation energy", "method": {"name": "r²SCAN", "program": "dft", "known_error": "On alloys and other crystals with few anions or none in our tests, it missed measured formation enthalpies by 0.05 eV per atom and volumes by 1.5% on average. Its competing phases and elements may have used any of our builds. Put on one zero, their energies agreed within 0.13 meV per atom in nine of ten, but about one magnetic run in fifty ended in another state."}, "notes": ["A learned potential took the relaxation's first steps, and DFT finished it. No distortion of lower symmetry was looked for, except any that an order of spins or orbitals brings, so the crystal may be unstable against one.", "The values with spin–orbit coupling rest on a further run, with no atom moved. All the others leave it out.", "The hull is built from a list of measured and predicted phases of these elements, in the same method. Most of those were relaxed by a learned potential and then loosely by DFT, which in a few left the potential's cell as it was.", "In our tests the cohesive energies of 22 transition metals missed by 0.4 eV per atom on average, and a compound carries its elements' errors in proportion.", "The states at the Fermi level are averaged over about 0.1 eV.", "A label such as Ir1 counts that element's sites, in the structure's order.", "The formation energy is relative to hcp Y (ferromagnetic in r²SCAN, unlike the real metal; the moments lower that metal by about 40 meV per Y atom), ω-Ti (lower in r²SCAN than its usual form) and fcc Ir.", "Our list of phases has no other structure of this formula, so none was compared."], "values": {"formation_energy_eV_per_atom": -0.936, "energy_above_hull_meV_per_atom": 33, "cohesive_energy_eV_per_atom": 6.75, "band_gap_eV": 0.0, "states_at_fermi_level_per_eV_per_atom": 0.24, "unenhanced_sommerfeld_coefficient_mJ_per_K2_per_mol_of_atoms": 0.56, "density_g_per_cm3": 12.77, "volume_Å3_per_atom": 16.49, "magnetic_order": "none", "formation_energy_with_spin_orbit_eV_per_atom": -0.928, "band_gap_with_spin_orbit_eV": 0.0, "states_at_fermi_level_with_spin_orbit_per_eV_per_atom": 0.24, "dimensions_of_bonding": 3, "is_polar": false, "nearest_neighbours_Å": {"Ti–Ir": 2.59, "Y–Y": 3.06}, "neighbours": {"Y": "4 Y at 3.06 Å and 8 Ir at 3.09 Å [cuboctahedron]", "Ti": "8 Ir (4 at 2.59 and 4 at 2.73 Å) and 5 Ti (4 at 3.06 and 1 at 3.32 Å)", "Ir1": "8 Ti at 2.73 Å and 6 Ir (4 at 3.06 and 2 at 3.08 Å)", "Ir2": "4 Ti at 2.59 Å, 5 Ir (4 at 3.06 and 1 at 3.08 Å) and 4 Y at 3.09 Å"}, "shortest_distances_of_other_pairs_Å": {"Y–Ti": 3.62}, "lowest_mixture_of_other_formulas": [{"formula": "TiIr", "space_group": "Cmmm", "share_of_atoms": 0.5, "formation_energy_eV_per_atom": -0.957, "structure_is_from": "OQMD"}, {"formula": "Y2TiIr3", "space_group": "P6_3/mmc", "share_of_atoms": 0.5, "formation_energy_eV_per_atom": -0.98, "structure_is_by_analogy": true}], "energy_above_that_mixture_meV_per_atom": 33}, "structure": {"cell": {"a": 3.061, "c": 10.565}, "sites": [["Y", "1a", 0, 0, 0], ["Ti", "2g", 0, 0, 0.3429], ["Ir", "1d", 0.5, 0.5, 0.5], ["Ir", "2h", 0.5, 0.5, 0.2085]], "relaxed_in": "r²SCAN", "before_relaxation": {"source": "a calculated one from the Alexandria database", "space_group": "P4/mmm", "cell": {"a": 3.071, "c": 10.639}, "sites": [["Y", "1a", 0, 0, 0], ["Ti", "2g", 0, 0, 0.344], ["Ir", "1d", 0.5, 0.5, 0.5], ["Ir", "2h", 0.5, 0.5, 0.2074]]}}, "notes_on_the_results": {"notes": ["No lower state came from starting with parallel spins. The first, coarse run had moments, which died in the relaxation.", "Its electrons could fill whole bands, but these overlap the next by at least 0.84 eV."]}, "run_times": {"relaxation_and_ground_state": ["The learned potential PET-MAD, first guess at the structure, which DFT may not use (6 atoms): 13 s on 4 vCPUs (AMD EPYC).", "r²SCAN single point, 5 runs (6 atoms): from 7 s (324 k-points, light settings) to 12 s (864 k-points) on 4 vCPUs (AMD EPYC), summing to 50 s.", "r²SCAN relaxation, 3 runs (6 atoms): from 9 s (864 k-points, 4 steps) to 16 s (392 k-points, spin-polarised, 7 steps) on 16 vCPUs (AMD EPYC), summing to 40 s.", "r²SCAN single point with band energies (6 atoms, 486 k-points, bands at 207 k-points): 20 s on 4 vCPUs (AMD EPYC).", "r²SCAN single point with density of states (6 atoms, 200 k-points, 1,600-point k-mesh for the density of states): 15 s on 4 vCPUs (AMD EPYC).", "r²SCAN+SOC single point with density of states (6 atoms, 200 k-points, 1,600-point k-mesh for the density of states): 13 s on 16 vCPUs (AMD EPYC).", "Together these used 21 vCPU-minutes."]}}